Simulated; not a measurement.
{"formula": "CsTmZnSe3", "space_group": "Cmcm", "property": "infrared spectrum", "method": {"name": "r²SCAN+rVV10, from the harmonic vibrations at Γ and the Born charges, with the response to a field in r²SCAN", "program": "our DFT code", "known_error": "In our tests of r²SCAN on 200 measured infrared and Raman lines of 41 crystals, half of the frequencies were within 1.6% and nine in ten within 7%, soft ones worst, but no intensity was compared with a measurement; none of those tests used our PAW files with 4f in the core."}, "notes": ["By symmetry, the optical modes are 5Ag + 4B1g + B2g + 5B3g, seen in Raman spectra alone; 6B1u + 6B2u + 4B3u, seen in infrared spectra alone; and 2Au, seen in neither.", "Only a few kinds of bond are examined in naming a mode's motion, so it may also stretch others.", "The lines are at their harmonic, transverse frequencies. Stability away from Γ wasn't calculated. Intensities are areas, averaged over directions and for a mole of the formula as it's written. A relative one has the largest as 100, and is null where symmetry forbids the line. Brackets give the direction of the field that is absorbed. Only the main shares of the kinetic energy are given.", "The remaining notes are on the crystal's structure and ground state.", "Tm is calculated as trivalent, with its 4f electrons held in the core, so their moment and levels are left out. Its PAW file is pslibrary's, regenerated with an added f projector that was set by agreement with VASP.", "Tm's empty 4f level may really lie below the conduction band, and narrow the gap.", "The gap in r²SCAN+rVV10 is usually too narrow, unless a real 4f level lies inside it."], "values": {"infrared_active_lines": 16, "strongest_line_cm-1": 129, "its_intensity_km_per_mol": 308, "total_intensity_km_per_mol": 943, "highest_polar_longitudinal_frequency_cm-1": 249, "lines": [{"frequency_cm-1": 38, "symmetry": "B1u (∥ c)", "relative_intensity": 0, "raman_active": false, "kinetic_energy": "Cs 41%, Tm 33%, Se 25%"}, {"frequency_cm-1": 47, "symmetry": "B1g", "relative_intensity": null, "raman_active": true, "kinetic_energy": "Cs 89%"}, {"frequency_cm-1": 52, "symmetry": "Au", "relative_intensity": null, "raman_active": false, "kinetic_energy": "Tm 63%, Se 37%"}, {"frequency_cm-1": 52, "symmetry": "Ag", "relative_intensity": null, "raman_active": true, "kinetic_energy": "Cs 51%, Se 27%, Zn 22%"}, {"frequency_cm-1": 54, "symmetry": "B3g", "relative_intensity": null, "raman_active": true, "kinetic_energy": "Cs 99%"}, {"frequency_cm-1": 57, "symmetry": "B3u (∥ a)", "relative_intensity": 0, "raman_active": false, "kinetic_energy": "Cs 75%, Tm 17%"}, {"frequency_cm-1": 63, "symmetry": "B1u (∥ c)", "relative_intensity": 2, "raman_active": false, "kinetic_energy": "Cs 36%, Tm 35%, Se 27%"}, {"frequency_cm-1": 76, "symmetry": "B2u (∥ b)", "relative_intensity": 6, "raman_active": false, "kinetic_energy": "Cs 46%, Tm 28%, Se 19%"}, {"frequency_cm-1": 78, "symmetry": "B1g", "relative_intensity": null, "raman_active": true, "kinetic_energy": "Zn 52%, Se 38%"}, {"frequency_cm-1": 81, "symmetry": "Ag", "relative_intensity": null, "raman_active": true, "kinetic_energy": "Cs 47%, Se 31%, Zn 22%"}, {"frequency_cm-1": 83, "symmetry": "B3u (∥ a)", "relative_intensity": 2, "raman_active": false, "kinetic_energy": "Zn 44%, Se 33%, Tm 22%"}, {"frequency_cm-1": 84, "symmetry": "B2u (∥ b)", "relative_intensity": 7, "raman_active": false, "kinetic_energy": "Se 35%, Cs 31%, Zn 28%"}, {"frequency_cm-1": 88, "symmetry": "B3g", "relative_intensity": null, "raman_active": true, "kinetic_energy": "Se 64%, Zn 36%"}, {"frequency_cm-1": 97, "symmetry": "B1u (∥ c)", "relative_intensity": 23, "raman_active": false, "kinetic_energy": "Tm 43%, Se 39%, Zn 18%"}, {"frequency_cm-1": 110, "symmetry": "B2u (∥ b)", "relative_intensity": 0, "raman_active": false, "kinetic_energy": "Tm 80%"}, {"frequency_cm-1": 127, "symmetry": "B2g", "relative_intensity": null, "raman_active": true, "kinetic_energy": "Se 100%"}, {"frequency_cm-1": 128, "symmetry": "Au", "relative_intensity": null, "raman_active": false, "kinetic_energy": "Se 63%, Tm 37%"}, {"frequency_cm-1": 129, "symmetry": "B3u (∥ a)", "relative_intensity": 100, "raman_active": false, "kinetic_energy": "Se 62%, Tm 33%"}, {"frequency_cm-1": 130, "symmetry": "B1g", "relative_intensity": null, "raman_active": true, "kinetic_energy": "Se 96%"}, {"frequency_cm-1": 148, "symmetry": "B3g", "relative_intensity": null, "raman_active": true, "kinetic_energy": "Se 96%"}, {"frequency_cm-1": 149, "symmetry": "B1u (∥ c)", "relative_intensity": 51, "raman_active": false, "kinetic_energy": "Se 52%, Tm 37%"}, {"frequency_cm-1": 160, "symmetry": "B1g", "relative_intensity": null, "raman_active": true, "kinetic_energy": "Se 59%, Zn 40%", "motion": "stretches Zn–Se"}, {"frequency_cm-1": 160, "symmetry": "Ag", "relative_intensity": null, "raman_active": true, "kinetic_energy": "Se 98%"}, {"frequency_cm-1": 162, "symmetry": "B3u (∥ a)", "relative_intensity": 25, "raman_active": false, "kinetic_energy": "Se 59%, Zn 41%", "motion": "stretches Zn–Se"}, {"frequency_cm-1": 169, "symmetry": "B1u (∥ c)", "relative_intensity": 39, "raman_active": false, "kinetic_energy": "Se 79%, Tm 19%"}, {"frequency_cm-1": 169, "symmetry": "B2u (∥ b)", "relative_intensity": 0, "raman_active": false, "kinetic_energy": "Se 91%"}, {"frequency_cm-1": 172, "symmetry": "B2u (∥ b)", "relative_intensity": 14, "raman_active": false, "kinetic_energy": "Se 60%, Tm 40%"}, {"frequency_cm-1": 174, "symmetry": "Ag", "relative_intensity": null, "raman_active": true, "kinetic_energy": "Se 86%"}, {"frequency_cm-1": 190, "symmetry": "B3g", "relative_intensity": null, "raman_active": true, "kinetic_energy": "Se 100%"}, {"frequency_cm-1": 200, "symmetry": "Ag", "relative_intensity": null, "raman_active": true, "kinetic_energy": "Se 58%, Zn 42%", "motion": "stretches Zn–Se"}, {"frequency_cm-1": 223, "symmetry": "B2u (∥ b)", "relative_intensity": 17, "raman_active": false, "kinetic_energy": "Se 46%, Zn 43%", "motion": "stretches Zn–Se"}, {"frequency_cm-1": 237, "symmetry": "B1u (∥ c)", "relative_intensity": 18, "raman_active": false, "kinetic_energy": "Zn 56%, Se 39%", "motion": "stretches Zn–Se"}, {"frequency_cm-1": 238, "symmetry": "B3g", "relative_intensity": null, "raman_active": true, "kinetic_energy": "Zn 61%, Se 39%", "motion": "stretches Zn–Se"}]}, "structure": {"cell": {"a": 4.08, "b": 15.806, "c": 10.761}, "sites": [["Cs", "4c", 0, 0.2583, 0.25], ["Tm", "4a", 0, 0, 0], ["Zn", "4c", 0, 0.5407, 0.25], ["Se", "4c", 0, 0.946, 0.25], ["Se", "8f", 0, 0.3822, 0.5556]], "relaxed_in": "r²SCAN+rVV10", "starting_structure": "a measured one from the Crystallography Open Database"}, "ground_state": {"method": "r²SCAN+rVV10", "program": "our DFT code", "energy_above_hull_meV_per_atom": 0, "magnetic_order_without_4f_moments": "none"}, "notes_on_the_results": {"notes": ["The Born charges, as means over directions and each element's atoms, are 1.42 for Cs, 3.46 for Tm, 1.53 for Zn and −2.14 for Se. A line's dipole needn't follow from the mean Born charges, since their principal values run from 1.10 to 1.91 for Cs, from 1.66 to 4.42 for Tm, from 0.81 to 1.93 for Zn and from −3.15 to −1.17 for Se."]}, "run_times": {"this_property": ["Our DFT code, r²SCAN+rVV10 finite-difference Γ-point phonons with their ground state (12 atoms, 81 k-points): 7.5 min on 16 vCPUs (Intel Xeon).", "Our DFT code, r²SCAN DFPT permittivity and Born charges with their ground state (12 atoms, 81 k-points, 768-point k-mesh for the field's response in a reduced basis): 7.5 min on 16 vCPUs (AMD EPYC).", "Together these used 4.0 vCPU-hours."]}}